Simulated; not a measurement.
{"formula": "Y2Co3Si5", "space_group": "C2/c", "property": "surface energy and work function", "of": {"face": "(0 1 0)", "termination": "Si, with Si at 0.18 Å and Y2Co2 at 1.68 Å beneath it as cut"}, "method": {"name": "r²SCAN on a slab", "program": "dft", "known_error": "In our r²SCAN tests on four faces of Fe and Ni, work functions were 0.25 to 1.0 eV too low, and Fe's mean surface energy matched measurement; other magnets' are untested."}, "notes": ["The slab was started in the crystal's magnetic order, and no other was tried at the face.", "The surface stress is rough: in our test on one face of a metal, it went from 0.8 to 1.9 N/m with the mesh and the thickness.", "The moments are sizes, for each element's outermost atoms, however deep those lie. Each is within a sphere whose radius is about 0.4 of its atom's shortest bond, so a change in that bond at the face changes the value by that alone.", "The cut isn't flat, but goes round some atoms.", "The cut breaks 23.3 Y–Si (2.95 to 3.09 Å), 15.5 Si–Si (2.47 to 2.50 Å), 7.8 Co–Si (2.41 to 2.69 Å) and 7.8 Y–Co (3.02 Å) bonds per nm², for the two new faces together.", "The slab is bare and stoichiometric. A learned potential (PET-OMat) chose its cut and starting positions, from which r²SCAN relaxed it. A reconstruction may have been missed, and no other thickness was tried.", "The remaining notes are on the crystal's structure and ground state.", "r²SCAN can give a metal moments that are too large, or that the real one lacks, and can choose the wrong order."], "caution": "The crystal's structure or ground state is in some doubt; see the notes after the results.", "structure": {"cell": {"a": 10.7, "b": 11.362, "c": 5.488, "beta": 118.67}, "sites": [["Y", "8f", 0.2344, 0.135, 0.2364], ["Co", "4e", 0, 0.5045, 0.25], ["Co", "8f", 0.0996, 0.1374, 0.6273], ["Si", "4e", 0, 0.0118, 0.25], ["Si", "4e", 0, 0.2676, 0.25], ["Si", "4e", 0, 0.7163, 0.25], ["Si", "8f", 0.1608, 0.4001, 0.1632]], "relaxed_in": "r²SCAN", "starting_structure": "a calculated one from the Materials Project", "slab": {"atoms": 40, "thickness_A": 11.4, "surface_cell": {"a": 5.49, "b": 9.39, "gamma": 87.8}}}, "values": {"surface_energy_J_per_m2": 1.49, "work_function_eV": 3.97, "tensile_surface_stress_averaged_over_directions_N_per_m": 1.2, "outer_atoms_move_out_from_slab_middle_A": {"Si": -0.54}, "moment_within_spheres_of_topmost_atoms_μB": {"Co": 0.11}, "their_moment_within_spheres_in_the_crystal_μB": {"Co": 0.11}}, "ground_state": {"method": "r²SCAN", "program": "dft", "energy_above_hull_meV_per_atom": 0, "magnetic_order": "antiferromagnetic", "kind_of_order_is_decided_in_this_method": false}, "notes_on_the_results": {"notes": ["Relaxing forms new Si–Si bonds of 2.49 Å in place of severed ones.", "The remaining notes are on the crystal's structure and ground state.", "The magnetic order is undecided, since the lowest states are too close to rank with confidence."]}, "run_times": {"this_property": ["The learned potential PET-OMat, first guess at the structure, which DFT may not use (40 atoms): 7 s on 4 vCPUs (AMD EPYC).", "The learned potential PET-OMat, screening and relaxations of candidate slabs, 5 runs: from 9 s (at most 96 atoms) to 3.4 min (at most 150 atoms, 8 faces) on 16 vCPUs (Intel Xeon), summing to 9.0 min.", "r²SCAN relaxation in a fixed cell, 5 runs (spin-polarised, cell with vacuum): from 2.8 min (40 atoms, 28 k-points, 5 steps) to 18 min (80 atoms, 21 k-points, 8 steps) on 16 vCPUs (Intel Xeon), summing to 49 min.", "r²SCAN single point, 7 runs (spin-polarised): from 3.1 min (40 atoms, 360 k-points) to 13 min (80 atoms, 40 k-points, cell with vacuum) on 16 vCPUs (Intel Xeon), summing to 53 min.", "Together these used 30 vCPU-hours.", "These runs were for 4 cuts of its faces together."]}}